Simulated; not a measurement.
{"formula": "Ba2Mg4InGe3", "space_group": "P-4m2", "property": "orbital make-up of the electronic states", "method": {"name": "r²SCAN, with Löwdin's projections of the states", "program": "our DFT code", "known_error": "In our tests on 61 crystals, our DFT code and VASP agreed within 0.05 eV on a centre and 1 point on a share nine times in ten, but another choice of orbitals often changes a share by 10 to 60% of itself, and typically moves a centre by 0.1 eV, or by 0.3 for an early metal's d and 0.7 for a metal's p."}, "notes": ["Our DFT code projects the states on free atoms' orbitals, made orthogonal by Löwdin's method, and our own script averages over energy, so counts and shares are approximate.", "A shell's centre is the mean energy of the middle 80% of its filled states, over all its element's atoms, and its marks are the means around their 10% and 90% points. Its count includes its share of the bonds, so a formally empty shell has one too.", "Energies are from the Fermi level, and states are counted down to −17 eV. A shell may have gaps between its marks, so its centre is a mean and needn't be a level. Weight in a distant band can pull a mark far out, and the centre too.", "Densities of states are of both spins, and are converged to about 5%, except beside narrow peaks and in dips. Those at the Fermi level are averaged over about 0.1 eV, so beside a steep edge they take in its tail.", "The rest of the states lies in shells that aren't named, such as most elements' outer s, or in no orbital, as between the atoms. Most metals' empty p shells aren't projected on, so their neighbours' counts and shares take in part of that weight.", "The empty d shell of Ba is projected on for the shares, and not for the counts.", "The d shell of Ba is wide enough to take in part of the neighbours' states, so its weight at the Fermi level can be too high.", "These states are calculated without spin–orbit coupling, which would split Ba 5p and In 5p."], "values": {"filled_shells": {"Ba 5p": {"electrons_per_atom": 6.0, "centre_eV": -13.64, "lower_mark_eV": -13.7, "upper_mark_eV": -13.4}, "In 5s": {"electrons_per_atom": 1.6, "centre_eV": -5.15, "lower_mark_eV": -7.4, "upper_mark_eV": -1.7}, "In 5p": {"electrons_per_atom": 2.8, "centre_eV": -1.92, "lower_mark_eV": -6.7, "upper_mark_eV": -0.4}, "Ge 4s": {"electrons_per_atom": 1.7, "centre_eV": -8.01, "lower_mark_eV": -8.8, "upper_mark_eV": -4.9}, "Ge 4p": {"electrons_per_atom": 4.1, "centre_eV": -1.77, "lower_mark_eV": -3.8, "upper_mark_eV": -0.5}}, "states_at_the_fermi_level_per_eV_per_atom": 0.29, "mean_states_per_eV_per_atom_in_ranges_from_the_fermi_level": {"−1.5 to 0 eV": 0.6, "−0.3 to 0 eV": 0.34, "0 to 0.3 eV": 0.31, "0 to 1.5 eV": 0.18}, "shares_at_the_fermi_level_percent": {"Ge 4p": 47, "Ba 5d": 21, "In 5p": 19, "In 5s": 4, "Ge 4s": 2, "the rest": 7}, "states_at_the_fermi_level_per_eV_per_atom_of_its_element": {"Ba 5d": 0.3, "In 5s": 0.11, "In 5p": 0.55, "Ge 4s": 0.022, "Ge 4p": 0.46}}, "structure": {"cell": {"a": 4.691, "c": 11.697}, "sites": [["Ba", "2g", 0, 0.5, 0.2432], ["Mg", "1a", 0, 0, 0], ["Mg", "1b", 0.5, 0.5, 0], ["Mg", "2g", 0, 0.5, 0.6408], ["In", "1c", 0.5, 0.5, 0.5], ["Ge", "1d", 0, 0, 0.5], ["Ge", "2g", 0, 0.5, 0.8702]], "relaxed_in": "r²SCAN", "starting_structure": "a calculated one from the Alexandria database"}, "ground_state": {"method": "r²SCAN", "program": "our DFT code", "energy_above_hull_meV_per_atom": 41, "magnetic_order": "none"}, "notes_on_the_results": {"notes": ["Within 1.5 eV of the Fermi level the density of states, per eV and atom and averaged over about 0.1 eV, is highest (0.87) at −1.25 eV. It stays above half of that from −2.08 to −0.43 eV, which reaches beyond those 1.5 eV. Within 1.5 eV of the Fermi level it is lowest (0.004) at +0.60 eV."]}, "run_times": {"this_property": ["Our DFT code, r²SCAN single point with density of states, 2 runs (10 atoms, 192 k-points, 1,176-point k-mesh for the density of states): 33 to 35 s each on 16 vCPUs (AMD EPYC).", "Of these, the runs added for the analysis of the shells (methods run: r²SCAN) used 9.3 vCPU-minutes.", "Of these, the runs added for the analysis of the Fermi level (methods run: r²SCAN) used 8.8 vCPU-minutes.", "A calculation may also rest on runs that weren't added for it."]}}